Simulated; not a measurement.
{"formula": "CsGeF5", "space_group": "Imma", "property": "spin–orbit splittings at the band edges", "method": {"name": "r²SCAN with spin–orbit coupling", "program": "dft", "known_error": "In our tests on 11 semiconductors with no atom heavier than tellurium, r²SCAN's split-off energies were typically 5% under the measured ones (in Carrier and Wei, arXiv:cond-mat/0403409), while its gaps are usually too narrow, and its spin splittings have had only one test against measurement (Sakano et al., arXiv:1205.3005)."}, "notes": ["The bands, and so the gap, were made self-consistent with spin–orbit coupling, with no atom moved.", "The crystal has an inversion, which with time reversal keeps every level twofold, so no band's spins are split.", "Coordinates of k are in the reciprocal axes of the conventional cell.", "The remaining notes are on the crystal's structure and ground state.", "The gap of a halide in r²SCAN is typically 25 to 35% too narrow, by our tests."], "caution": "The crystal's structure or ground state is in some doubt; see the notes after the results.", "values": {"r²SCAN_gap_without_the_coupling_eV": 6.42, "r²SCAN_gap_with_the_coupling_eV": 6.42, "valence_top_at": "zone-boundary point k = (0, 1, 0)", "conduction_bottom_at": "Γ", "valence_spin_splitting_meV": 0, "valence_spin_splitting_coefficient_α_eV_Å": 0, "conduction_spin_splitting_meV": 0, "conduction_spin_splitting_coefficient_α_eV_Å": 0}, "structure": {"cell": {"a": 7.585, "b": 8.263, "c": 8.155}, "sites": [["Cs", "4e", 0, 0.25, 0.7225], ["Ge", "4c", 0.25, 0.25, 0.25], ["F", "4e", 0, 0.25, 0.2961], ["F", "8g", 0.25, 0.0365, 0.25], ["F", "8i", 0.2108, 0.25, 0.0371]], "relaxed_in": "r²SCAN", "starting_structure": "a calculated one from the Alexandria database"}, "ground_state": {"method": "r²SCAN", "program": "dft", "energy_above_hull_meV_per_atom": 28, "magnetic_order": "none"}, "notes_on_the_results": {"notes": ["Without the coupling, neither edge is a threefold level that lies clear of the other bands, so no split-off energy is given.", "The remaining notes are on the crystal's structure and ground state.", "The crystal lies 28 meV per atom above another structure of this formula, one built by analogy with a form of RbCrF₅, in space group Pmc2_1."]}, "run_times": {"this_property": ["r²SCAN+SOC single point with band energies (14 atoms, 32 k-points, with a search for the band edges over many further k-points): 15 s on 16 vCPUs (Intel Xeon)."]}}